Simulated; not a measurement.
{"material": "amorphous Ga₀.₇Zr₀.₃O₁.₄₁N₀.₁₆ on GaN", "family": "amorphous insulators on GaN and silicon carbide", "design": {"channel": "GaN", "host": "Ga", "guest": "Zr", "share": 0.3, "nitrogen": 0.1}, "what": "one cell of amorphous Ga₀.₇Zr₀.₃O₁.₄₁N₀.₁₆", "formula": "Ga31Zr13N7O62", "method": "Quenched from the melt with the learned potential PET-MAD, which also gave the vibrations, and relaxed with its cell in r²SCAN (our DFT code). The gap with vibrations is from one snapshot, so its difference from the gap at rest is noisy. A gap is at Γ. It passes over one filled level for every 20 anions, and up to as many empty ones that are spread over fewer than ten atoms. The optical permittivity is from r²SCAN in VASP.", "check_against_measurements": {"summary": "Barriers for holes were compared with 18 photoemission values from three groups, mostly of simple oxides on GaN. A change of insulator within one group's values was 0.63 eV off, against 1.03 eV for predicting no change, but among the metal oxides alone it was hardly better than predicting no change. Barriers for electrons failed the same check (1.6 eV off, no better than no change), and oxynitrides, the interface's own dipole and the other properties are unchecked.", "properties": {"barrier for holes": {"bar": "missed, with an error in a change of 0.63 eV, where 0.5 was allowed and predicting no change gives 1.03", "least_change_taken_as_resolved": "0.65 eV"}}, "failed": {"barrier for electrons": "an error in a change of 1.63 eV, against a bar of 0.50 and 1.60 for predicting no change"}}, "known_limit": "Against 12 measured cases on GaN and SiC, ten of this method's conduction edges were within about 0.8 eV, as often high as low. MgO's was about 3 eV too low, and that of an oxide of Al and Ti 1.5 eV too high. So a change in the barrier for electrons between insulators was no better than predicting none.", "caveats": ["By our own rule, a cell is partly crystallised if its cations' strongest Bragg peak is over half a perfect crystal's. Glassy ones have 0.15 to 0.4 of it, and some lie between.", "The hybrid's gaps of these glasses can miss those of real films by about 2 eV either way. Silica's is 9.9 eV against a measured 8.9 (Afanas'ev and Stesmans, 2000), and MgO's barriers on GaN are 2.3 eV for holes and 0.1 for electrons, against a measured 1.2 and 2.8 (Supardan and colleagues, 2019)."], "quench_ps": 13.8, "partly_crystallised": false, "density_g_cm3": 4.801, "optical_permittivity_zz": 3.788, "gap_ev": {"r2scan": 2.848, "hse06": 3.804, "dielectric_dependent_pbe0": 4.66, "dielectric_dependent_pbe0_with_vibrations": 4.547}, "cations": {"Ga": {"anions_around": 4.258, "median_bond_angstrom": 1.881}, "Zr": {"anions_around": 6.077, "median_bond_angstrom": 2.141}}, "largest_force_left_ev_angstrom": 0.035, "structure_from_learned_potential": {"lattice_angstrom": [[11.607, 0.0, 0.0], [0.0, 11.607, 0.0], [0.0, 0.0, 11.607]], "sites_fractional": [["O", 0.9788, 0.6645, 0.0275], ["O", 0.6751, 0.3496, 0.841], ["Zr", 0.8376, 0.1734, 0.3626], ["Ga", 0.7645, 0.4492, 0.7594], ["Ga", 0.2181, 0.9303, 0.6169], ["O", 0.6962, 0.8413, 0.6893], ["N", 0.8723, 0.2714, 0.2205], ["Ga", 0.4717, 0.6202, 0.0808], ["Ga", 0.2825, 0.958, 0.3358], ["O", 0.2115, 0.4437, 0.9094], ["Ga", 0.909, 0.2205, 0.0756], ["O", 0.5308, 0.7661, 0.0447], ["O", 0.6087, 0.7891, 0.3495], ["Ga", 0.5637, 0.9503, 0.3562], ["Ga", 0.7132, 0.3227, 0.5341], ["Ga", 0.9308, 0.8428, 0.6713], ["Zr", 0.7304, 0.0257, 0.6281], ["O", 0.5789, 0.363, 0.6001], ["Ga", 0.8454, 0.5846, 0.9886], ["O", 0.7566, 0.0772, 0.7856], ["O", 0.7735, 0.5869, 0.3683], ["O", 0.4786, 0.8662, 0.7452], ["Zr", 0.1525, 0.593, 1.0], ["Ga", 0.0836, 0.4273, 0.2654], ["O", 0.4167, 0.9247, 0.405], ["O", 0.0282, 0.491, 0.6058], ["O", 0.7827, 0.4681, 0.0763], ["Ga", 0.7715, 0.0747, 0.9365], ["O", 0.8206, 0.3935, 0.6227], ["O", 0.1265, 0.8842, 0.2999], ["O", 0.1028, 0.4636, 0.1074], ["O", 0.748, 0.2154, 0.02], ["Zr", 0.3844, 0.4741, 0.8856], ["O", 0.1856, 0.996, 0.4763], ["O", 0.6056, 0.9599, 0.5183], ["Zr", 0.6298, 0.3524, 0.0337], ["Ga", 0.4882, 0.6853, 0.3881], ["N", 0.8695, 0.5428, 0.833], ["O", 0.0915, 0.6958, 0.4712], ["O", 0.2977, 0.8951, 0.1686], ["O", 0.0969, 0.6649, 0.8356], ["O", 0.8945, 0.7774, 0.3947], ["Ga", 0.4946, 0.451, 0.298], ["Zr", 0.5413, 0.2809, 0.7515], ["O", 0.2707, 0.1127, 0.311], ["O", 0.5157, 0.9704, 0.1866], ["N", 0.3832, 0.0445, 0.943], ["O", 0.9214, 0.0867, 0.981], ["Zr", 0.1225, 0.1768, 0.4176], ["Ga", 0.1671, 0.3357, 0.0289], ["O", 0.2016, 0.2902, 0.5214], ["O", 0.3091, 0.8324, 0.9074], ["Zr", 0.9407, 0.6138, 0.4704], ["O", 0.8716, 0.952, 0.5684], ["O", 0.4123, 0.6118, 0.7724], ["O", 0.4167, 0.4012, 0.7269], ["O", 0.7388, 0.3341, 0.3839], ["Ga", 0.2264, 0.9738, 0.8877], ["Ga", 0.5557, 0.8394, 0.6065], ["O", 0.7796, 0.7642, 0.1665], ["Ga", 0.0155, 0.1573, 0.8595], ["N", 0.8935, 0.6854, 0.6381], ["O", 0.6147, 0.4065, 0.2039], ["Ga", 0.1482, 0.8342, 0.1544], ["O", 0.0688, 0.8811, 0.6124], ["O", 0.3238, 0.7161, 0.3917], ["O", 0.7363, 0.7033, 0.9417], ["O", 0.9647, 0.2534, 0.4763], ["O", 0.2015, 0.5073, 0.3438], ["O", 0.3813, 0.3477, 0.344], ["O", 0.9853, 0.2498, 0.7411], ["Ga", 0.9783, 0.3351, 0.6135], ["Ga", 0.6892, 0.8088, 0.0521], ["Ga", 0.0078, 0.7853, 0.922], ["Ga", 0.2409, 0.6725, 0.5216], ["O", 0.5331, 0.115, 0.715], ["O", 0.0361, 0.265, 0.9841], ["Ga", 0.3594, 0.7596, 0.7749], ["Zr", 0.4918, 0.5302, 0.6146], ["O", 0.545, 0.1995, 0.0999], ["Ga", 0.4068, 0.1891, 0.0141], ["O", 0.651, 0.5667, 0.7081], ["Ga", 0.2852, 0.2541, 0.2421], ["O", 0.1051, 0.8724, 0.0094], ["O", 0.7413, 0.1662, 0.5296], ["O", 0.8954, 0.8342, 0.8267], ["Ga", 0.7569, 0.7364, 0.3162], ["Zr", 0.4204, 0.9038, 0.0574], ["O", 0.4733, 0.3025, 0.9151], ["Ga", 0.2728, 0.4105, 0.4545], ["O", 0.5028, 0.7037, 0.5561], ["N", 0.1279, 0.2782, 0.2782], ["Zr", 0.7547, 0.6981, 0.7636], ["O", 0.5306, 0.5019, 0.9915], ["O", 0.6914, 0.0615, 0.299], ["O", 0.9576, 0.4931, 0.3292], ["O", 0.0954, 0.0285, 0.8336], ["Ga", 0.281, 0.6231, 0.2686], ["O", 0.1797, 0.6783, 0.1598], ["O", 0.6841, 0.9737, 0.0274], ["O", 0.3303, 0.609, 0.9982], ["Ga", 0.4366, 0.0156, 0.7848], ["Ga", 0.6313, 0.0762, 0.1515], ["Ga", 0.9929, 0.5858, 0.7335], ["O", 0.9716, 0.0558, 0.3724], ["O", 0.5271, 0.5272, 0.4367], ["O", 0.2891, 0.0089, 0.7293], ["Zr", 0.7967, 0.438, 0.2587], ["O", 0.3145, 0.5317, 0.5535], ["N", 0.3047, 0.283, 0.0866], ["N", 0.4403, 0.5965, 0.2353], ["O", 0.2752, 0.7784, 0.6382], ["Zr", 0.0156, 0.9001, 0.4378]]}, "structure_after_r2scan": {"lattice_angstrom": [[11.886, 0.091, -0.361], [0.091, 11.215, 0.102], [-0.361, 0.102, 11.525]], "sites_fractional": [["O", 0.9857, 0.6692, 0.0212], ["O", 0.6837, 0.3566, 0.8712], ["Zr", 0.8403, 0.1697, 0.3806], ["Ga", 0.7564, 0.4418, 0.7597], ["Ga", 0.2001, 0.9149, 0.6208], ["O", 0.6744, 0.8514, 0.6953], ["N", 0.8727, 0.2644, 0.23], ["Ga", 0.4666, 0.6157, 0.092], ["Ga", 0.287, 0.9439, 0.3295], ["O", 0.211, 0.4291, 0.9014], ["Ga", 0.903, 0.2178, 0.0842], ["O", 0.5347, 0.7574, 0.0478], ["O", 0.6217, 0.7932, 0.3476], ["Ga", 0.5796, 0.9572, 0.3448], ["Ga", 0.6903, 0.3542, 0.5187], ["Ga", 0.9168, 0.8578, 0.6503], ["Zr", 0.6971, 0.0455, 0.6275], ["O", 0.6113, 0.364, 0.652], ["Ga", 0.8541, 0.5806, 0.9864], ["O", 0.6945, 0.1128, 0.7952], ["O", 0.7844, 0.5808, 0.3867], ["O", 0.4489, 0.8711, 0.722], ["Zr", 0.1562, 0.5806, 0.9946], ["Ga", 0.0869, 0.4223, 0.2601], ["O", 0.4333, 0.8948, 0.3641], ["O", 0.023, 0.4862, 0.6091], ["O", 0.7898, 0.4624, 0.0744], ["Ga", 0.7654, 0.0669, 0.932], ["O", 0.8147, 0.4036, 0.6175], ["O", 0.1299, 0.8911, 0.2712], ["O", 0.1163, 0.4549, 0.1048], ["O", 0.7397, 0.1872, 0.0441], ["Zr", 0.381, 0.4607, 0.885], ["O", 0.2004, 0.969, 0.4693], ["O", 0.5836, 0.9698, 0.5111], ["Zr", 0.6333, 0.3599, 0.0433], ["Ga", 0.4708, 0.7309, 0.3739], ["N", 0.8694, 0.5376, 0.8301], ["O", 0.0899, 0.6959, 0.4687], ["O", 0.3036, 0.9075, 0.1529], ["O", 0.0937, 0.6636, 0.8305], ["O", 0.8947, 0.783, 0.3912], ["Ga", 0.5085, 0.4506, 0.3116], ["Zr", 0.5545, 0.2601, 0.7728], ["O", 0.2872, 0.1062, 0.3279], ["O", 0.5302, 0.9814, 0.1778], ["N", 0.3947, 0.0487, 0.9372], ["O", 0.9159, 0.0851, 0.9686], ["Zr", 0.1312, 0.168, 0.4198], ["Ga", 0.164, 0.3071, 0.0165], ["O", 0.2193, 0.2788, 0.5196], ["O", 0.3164, 0.8324, 0.9126], ["Zr", 0.942, 0.6061, 0.4743], ["O", 0.8359, 0.9794, 0.5794], ["O", 0.4141, 0.6062, 0.7763], ["O", 0.4271, 0.3911, 0.729], ["O", 0.7665, 0.3409, 0.3891], ["Ga", 0.2274, 0.9925, 0.905], ["Ga", 0.5414, 0.8406, 0.6012], ["O", 0.7725, 0.7176, 0.1671], ["Ga", 0.0094, 0.1742, 0.8736], ["N", 0.8884, 0.6926, 0.6317], ["O", 0.6252, 0.4289, 0.2132], ["Ga", 0.1616, 0.8432, 0.1278], ["O", 0.0484, 0.9046, 0.5946], ["O", 0.2999, 0.7301, 0.3858], ["O", 0.7463, 0.705, 0.935], ["O", 0.9778, 0.2438, 0.485], ["O", 0.2042, 0.5035, 0.3433], ["O", 0.3886, 0.3475, 0.3394], ["O", 0.9608, 0.2249, 0.7345], ["Ga", 0.9595, 0.3304, 0.6158], ["Ga", 0.6912, 0.7929, 0.0519], ["Ga", 0.0087, 0.7853, 0.9072], ["Ga", 0.2391, 0.663, 0.5159], ["O", 0.494, 0.1186, 0.6899], ["O", 0.0067, 0.2912, 0.9909], ["Ga", 0.3537, 0.7547, 0.7811], ["Zr", 0.4993, 0.5208, 0.6253], ["O", 0.5483, 0.2137, 0.1198], ["Ga", 0.4149, 0.1893, 0.0263], ["O", 0.6491, 0.5793, 0.7118], ["Ga", 0.2896, 0.2463, 0.2439], ["O", 0.1103, 0.8905, 0.9795], ["O", 0.7164, 0.1842, 0.5239], ["O", 0.8975, 0.8514, 0.8124], ["Ga", 0.7585, 0.731, 0.3204], ["Zr", 0.431, 0.905, 0.0531], ["O", 0.4791, 0.2974, 0.9223], ["Ga", 0.2875, 0.3988, 0.4501], ["O", 0.4998, 0.6993, 0.5367], ["N", 0.1337, 0.267, 0.2752], ["Zr", 0.7586, 0.7065, 0.7583], ["O", 0.5235, 0.4992, 0.0017], ["O", 0.7047, 0.0577, 0.3009], ["O", 0.9683, 0.5005, 0.3194], ["O", 0.1559, 0.1378, 0.9207], ["Ga", 0.2789, 0.6204, 0.2678], ["O", 0.1889, 0.6822, 0.1451], ["O", 0.6923, 0.9586, 0.0263], ["O", 0.3296, 0.5959, 0.0008], ["Ga", 0.4095, 0.0221, 0.7729], ["Ga", 0.6506, 0.0851, 0.1458], ["Ga", 0.9841, 0.5839, 0.7335], ["O", 0.9786, 0.0498, 0.3721], ["O", 0.5635, 0.4611, 0.4647], ["O", 0.2508, 0.0056, 0.7413], ["Zr", 0.8087, 0.4428, 0.258], ["O", 0.3314, 0.5276, 0.5419], ["N", 0.3054, 0.2782, 0.0889], ["N", 0.4404, 0.6046, 0.2538], ["O", 0.2552, 0.7607, 0.646], ["Zr", 0.0323, 0.8846, 0.4096]]}, "run_times": ["r²SCAN and HSE06 on the channel's crystal in our DFT code (4 atoms): 11 s on 16 vCPUs (Intel Xeon).", "melt, quench and vibrations of the glass with PET-MAD, 6 runs (113 atoms): 1,336 to 2,490 s each on 4 vCPUs (AMD EPYC, Intel Xeon).", "r²SCAN relaxation of the glass in our DFT code, 6 runs (113 atoms): 384 to 1,225 s each on 16 vCPUs (Intel Xeon).", "levels of the glass in our DFT code, once with HSE06 and twice with dielectric-dependent PBE0, 6 runs (113 atoms): 429 to 1,126 s each on 16 vCPUs (Intel Xeon).", "melt and quench of the insulator on the channel with PET-MAD, 10 runs (295 atoms): 810 to 1,778 s each on 16 vCPUs (AMD EPYC, Intel Xeon).", "r²SCAN relaxation of the stack in our DFT code, 10 runs (385 atoms): 361 to 1,089 s each on 16 vCPUs (Intel Xeon)."]}